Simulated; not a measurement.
{"formula": "Cu2CdGeTeSe3", "space_group": "Cm", "property": "point defect", "of": {"defect": "Mg on Cu's site"}, "method": {"name": "r²SCAN+rVV10 supercell at one k-point, searched from several starting structures in PBEsol, corrected for its size, and set against HSE06's band edges", "program": "VASP 6.6.1, with our DFT code for the band edges and the permittivity, and pydefect 0.10.1 for the correction"}, "notes": ["The remaining notes are on the crystal's structure and ground state.", "The ground state's two gaps alone don't show whether spin–orbit coupling has inverted the bands.", "r²SCAN+rVV10 puts Cu's and Ag's filled d levels too high, so such a compound's gap is typically 0.6 to 1.1 eV too narrow, and can close."], "caution": "Some of these results are doubtful; see the notes after them.", "values": {"host_band_gap_eV": 0.8, "stable_charges": [1, 0], "further_charges_may_be_stable": true, "transition_levels": [{"charges": "+1/0", "above_valence_band_eV": 0.79, "below_conduction_band_eV": 0.01, "kind": "shallow donor"}], "formation_energy_with_fermi_level_at_valence_band_top_eV": {"+1": 0.22, "0": 1.01}, "formation_energy_with_fermi_level_in_mid_gap_eV": 0.62, "growth_for_these_energies": {"favours_the_defect": "most", "chemical_potentials_from_elements_at_0_K_eV": {"Mg": -2.46, "Cu": -0.13}, "in_equilibrium_with": ["the phases into which the crystal would decompose, in its place", "elemental Ge", "solid GeTe from Alexandria", "solid Cu₅Ge₂Se₇ (structure by analogy)", "solid Cu₃GeTe₄ (structure by analogy)", "solid Mg₂GeSe₄ from the Materials Project"]}}, "structure": {"cell": {"a": 8.29, "b": 8.259, "c": 6.937, "beta": 125.91}, "sites": [["Cu", "4b", 0, 0.2365, 0], ["Cd", "2a", 0.4921, 0, 0.4749], ["Ge", "2a", 0.978, 0, 0.4824], ["Te", "2a", 0.3632, 0, 0.7678], ["Se", "2a", 0.8868, 0, 0.7536], ["Se", "4b", 0.3545, 0.2704, 0.2157]], "relaxed_in": "r²SCAN+rVV10", "starting_structure": "a calculated one from the Open Quantum Materials Database"}, "ground_state": {"method": "r²SCAN+rVV10", "program": "our DFT code", "energy_above_hull_meV_per_atom": 17, "magnetic_order": "none"}, "notes_on_the_results": {"notes": ["Charges from +1 to −1 were calculated, in a supercell of 48 atoms whose images lie 10.8 Å apart. There, at one mean-value k-point, away from Γ, VASP relaxed ten defect structures with PBEsol, and then, with r²SCAN+rVV10, the best at each charge that the defect held. A relaxation stops, often at its first step in the second functional, once it is predicted to gain under 4 meV more in the first or 8 meV in the second, and that gain is counted. One that runs out of steps may have up to 50 meV left. The size correction (after Kumagai and Oba) uses a static permittivity of 12.7 to 13.5 by axis, from our DFT code's perturbation theory with r²SCAN. That functional gives this crystal a direct gap of only 0.16 eV, so the permittivity is a rough one, from a coarse k-mesh that avoids the points of high symmetry.", "Aligned by the mean electrostatic potential, HSE06's valence-band top lies 0.48 eV below r²SCAN+rVV10's, and its conduction-band bottom 0.17 eV above r²SCAN+rVV10's, whose gap is 0.15 eV with the supercell's settings. These values leave out spin–orbit coupling, which narrows the ground state's gap by 0.07 eV. Unless it is said below, a deep level stays put while those edges move, so its depth changes by that edge's shift.", "The level (+1/0) is shallow: no deeper state of its electron was found by a search that began in PBEsol, and a hydrogen-like model with a calculated band mass of 0.084 free-electron masses binds it by under 0.01 eV.", "At a charge of +1, it has 3 Se at 2.54 Å and 1 Te at 2.72 Å, where Cu had 3 Se at 2.40 Å and 1 Te at 2.54 Å.", "These energies put the crystal 17 meV per atom above its competing phases of other formulas, which is within the functional's error, so it is taken as level with them, which narrows the chemical potentials' range or fixes them.", "At a charge of −1 the extra electrons spread widely from each of the search's usual starting structures that settled in PBEsol, whose conduction band lies too low. So four distorted starting structures were relaxed again at a k-point where that band lies 0.23 eV higher. None gave a settled structure with those electrons localised in the gap. A DX centre isn't ruled out.", "With so narrow a gap in r²SCAN the bands are far from parabolic, so the band mass is rough, and so is a shallow level's depth. Only the nearest neighbours are listed, so longer bonds may be left out."], "on_the_method": {"known_error": "Twenty donors' levels were 0.15 eV from measured ones on average, but the seven deeper than 0.1 eV were 0.4 off and the worst 1.4; formation energies were 0.5 eV off for Schottky and Frenkel pairs, nearly all in halides, and a like calculation of neutral oxygen vacancies was 0.8 eV off."}}, "run_times": {"this_property": ["Our DFT code, r²SCAN single point, 2 runs (8 atoms): 12 s (60 k-points) and 26 s (200 k-points) on 4 vCPUs (AMD EPYC).", "Our DFT code, r²SCAN single point with band energies (8 atoms, 128 k-points, bands at 172 k-points): 19 s on 16 vCPUs (AMD EPYC).", "Our DFT code, r²SCAN single point with band energies (8 atoms, 128 k-points, bands at 15 k-points): 20 s on 4 vCPUs (AMD EPYC).", "Our DFT code, HSE06 single point with band energies, 2 runs (8 atoms, 75 k-points): 2.6 min (bands at 5 k-points) and 2.8 min (bands at 3 k-points) on 16 vCPUs (AMD EPYC).", "Our DFT code, HSE06 single point (8 atoms, 75 k-points): 73 s on 16 vCPUs (AMD EPYC).", "Our DFT code, r²SCAN single point with band energies (8 atoms, 100 k-points, bands at 4 k-points): 16 s on 4 vCPUs (AMD EPYC).", "Our DFT code, r²SCAN DFPT permittivity and Born charges with their ground state (8 atoms, 45 k-points): 3.2 min on 16 vCPUs (AMD EPYC).", "Our DFT code, r²SCAN DFPT Γ-point phonons with their ground state (8 atoms, 45 k-points): 16 min on 16 vCPUs (AMD EPYC).", "pydefect, finite-size charge corrections, 9 runs: 2 s each on 4 vCPUs (AMD EPYC), summing to 18 s.", "Its runs, timed or not, include those on the perfect crystal, and any on an element, but not those behind its hull of competing phases."]}}